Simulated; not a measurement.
{"reaction": "GaHI2 → GaHI + I", "what": "Loss of I from hydridodiiodogallium as a radical, in the gas", "about": "Each species is calculated as one uncharged molecule in vacuum, in its lowest form found, whatever its form in a real solid, liquid or vapour. Molecules are chosen to fill series, and some have never been made.", "series": ["Loss of I from MHI2 as a radical, in the gas", "Loss of X from GaHX2 as a radical, in the gas", "Loss of I from GaIₙH₃₋ₙ as a radical, in the gas"], "method": {"program": "The DFT code, in Gaussian basis sets, with all electrons and scalar relativity (X2C).", "structures": "Shapes, conformers and spins were searched with the learned potential OrbMol-v2. The lowest few of each spin were then relaxed in PBE0-D3(BJ), which also gave the harmonic vibrations. That used x2c-TZVPPall on C and H, and the energies' basis on other atoms.", "energies": "Single points on those structures, each with a search for lower electronic states, in x2c-TZVPPall (quadruple zeta from K on) with added diffuse functions, and with no counterpoise correction. Open shells are unrestricted, and so is a singlet where that lowers it. Each species has the spin that is lowest in ωB97M-V, which is the main method. ωB97M(2) is a double hybrid.", "CCSD(T)": "On restricted Hartree–Fock orbitals, in x2c-TZVPPall, plus MP2's change on going to x2c-QZVPPall with added diffuse functions. Hf to Hg instead have cc-pwCVTZ-PP and cc-pwCVQZ-PP, with core potentials. The valence is correlated, with any shells just under it, and the rest is frozen. It isn't extrapolated to a complete basis.", "thermal_terms": "An ideal gas at 1 bar, of rigid rotors with PBE0-D3(BJ)'s unscaled harmonic vibrations. The entropy of modes under about 100 cm⁻¹ is damped by Grimme's formula. Only one conformer counts, so entropies and free energies of floppy molecules are rough. All the methods share these terms, and the spin–orbit shift.", "charges_and_bond_orders": "Intrinsic charges and spin populations come from the DFT code's own form of intrinsic atomic orbitals, and bond orders are Wiberg–Mayer indices in similar orbitals.", "spin_orbit_coupling": "Its shift is that of self-consistent two-component PBE0, in a triple-zeta basis with spin–orbit core potentials on heavy atoms. A light degenerate radical has its first-order lowering instead, and a free F, Cl or Br atom has its hydride's shift plus that lowering (an atom's from the DFT code's built-in PBE atom)."}, "check_against_measurements": "This reaction counts as unchecked, as the check had too few cases like it. On 36 measured main-group bond enthalpies (nearly all to H, halogens or alkyls, and none of them to Ga or In), ωB97M-V is off by a mean of 10 kJ/mol (3.1%), and passes the marks that were set beforehand.", "check_of_the_search": "Of 139 random reactions that were searched again, with 2.5 times the effort and other random starts, 0 of 263 species and 2 of 32 saddles came out over 4 kJ/mol lower. The largest fall in a barrier was 41 kJ/mol (13%). The reaction enthalpies moved by a mean of 0.1 kJ/mol (0.04%). That leaves out 1 whose repeat hadn't ended.", "products_less_reactants": {"enthalpy_at_298_K_kJ_per_mol": {"ωB97M-V": 280.4, "PBE0-D3(BJ)": 289.7, "r²SCAN-D4": 285.5, "ωB97M(2)": 297.2, "CCSD(T)": 297.3}, "agreement": "The 5 values agree on its sign. They span 17 kJ/mol, or 6% of ωB97M-V's.", "its_parts_kJ_per_mol": {"ωB97M-V electronic energy": 316.4, "spin–orbit shift": -31.5, "PBE0-D3(BJ) zero-point energy": -6.8, "heating to 298 K": 2.3}, "PBE0-D3(BJ)_entropy_at_298_K_J_per_mol_K": 134, "ωB97M-V_Gibbs_energy_at_1_bar_kJ_per_mol": {"298 K": 240, "500 K": 212, "700 K": 184}, "D3(BJ)_dispersion's_part_of_PBE0's_value_kJ_per_mol": 6.2}, "the_broken_bond_in_PBE0-D3(BJ)": {"ligand": "I", "distances_Å": {"Ga–I": 2.469}, "bond_order": 1.14, "relaxed_force_constant_N_per_m": 170, "ligand's_intrinsic_charge_e": -0.13, "ligand's_Bader_charge_e": -0.41, "electronic_energy_to_part_the_unrelaxed_fragments_kJ_per_mol": 328, "their_relaxation_afterwards_kJ_per_mol": {"the rest": -3, "the ligand": 0}}, "ceilings_on_the_rate": {"method": "A rough ceiling, as no path was searched: the equilibrium constant, times the rate at which the two products would rejoin if every collision of hard spheres 5 Å across did so, and at most kT/h. A barrier to rejoining, a change of spin or the need to line up makes the real rate lower, perhaps by powers of ten. It's the forward rate alone, in the high-pressure limit, so a small molecule at a reactor's pressure can be far slower, and a surface far faster. The rates aren't checked against measurements, and an error of 10 kJ/mol changes one 8-fold at 300 °C. The methods share their entropies, whose error can be tenfold too, and isn't in the spread.", "200 °C": {"log10_of_the_rate_per_s": {"ωB97M-V": -14.2, "PBE0-D3(BJ)": -15.2, "r²SCAN-D4": -14.8, "ωB97M(2)": -16.1, "CCSD(T)": -16.1}, "spread_across_methods_in_powers_of_ten": 1.9, "in_ωB97M-V": {"set_by": "the products' parting", "ΔH_kJ_per_mol": 280, "log10_of_the_prefactor_of_exp(−ΔH/RT)_per_s": 16.7}}, "300 °C": {"log10_of_the_rate_per_s": {"ωB97M-V": -8.8, "PBE0-D3(BJ)": -9.7, "r²SCAN-D4": -9.3, "ωB97M(2)": -10.4, "CCSD(T)": -10.4}, "spread_across_methods_in_powers_of_ten": 1.5, "in_ωB97M-V": {"set_by": "the products' parting", "ΔH_kJ_per_mol": 280, "log10_of_the_prefactor_of_exp(−ΔH/RT)_per_s": 16.7}}, "400 °C": {"log10_of_the_rate_per_s": {"ωB97M-V": -5.0, "PBE0-D3(BJ)": -5.8, "r²SCAN-D4": -5.4, "ωB97M(2)": -6.3, "CCSD(T)": -6.4}, "spread_across_methods_in_powers_of_ten": 1.3, "in_ωB97M-V": {"set_by": "the products' parting", "ΔH_kJ_per_mol": 280, "log10_of_the_prefactor_of_exp(−ΔH/RT)_per_s": 16.7}}}, "species": [{"species": "GaHI2", "name": "hydridodiiodogallium", "formula": "HGaI2", "spin": "singlet", "starts_relaxed": {"by the learned potential": 16, "by DFT, until clearly higher": 3}, "in_PBE0-D3(BJ)": {"bonds_to_the_centre": [{"ligand": "H", "count": 1, "distances_Å": {"Ga–H": 1.539}, "bond_order": 0.89, "relaxed_force_constant_N_per_m": 241, "ligand's_intrinsic_charge_e": -0.12}, {"ligand": "I", "count": 2, "distances_Å": {"Ga–I": 2.469}, "bond_order": 1.14, "relaxed_force_constant_N_per_m": 170, "ligand's_intrinsic_charge_e": -0.13}], "angles_degrees": {"H–Ga–I": [121], "I–Ga–I": [117]}, "centre's_charge_e": {"intrinsic": 0.38, "Bader": 1.13}, "dipole_moment_D": 1.02, "highest_filled_level_eV": -7.7, "orbital_gap_eV": 5.66, "zero_point_energy_kJ_per_mol": 21.5, "entropy_at_298_K_J_per_mol_K": 336, "strongest_harmonic_infrared_bands_[cm⁻¹,km/mol]": [[223, 7], [277, 64], [407, 15], [591, 151], [2034, 104]], "atoms_Å": "Ga 0.000 0.000 0.000; H 1.523 -0.162 0.149; I -1.331 -1.542 -1.396; I -1.221 1.813 1.148"}}, {"species": "GaHI", "name": "hydridoiodogallium", "formula": "HGaI", "spin": "doublet", "⟨S²⟩_in_ωB97M-V": 0.755, "starts_relaxed": {"by the learned potential": 8, "by DFT, until clearly higher": 3}, "in_PBE0-D3(BJ)": {"bonds_to_the_centre": [{"ligand": "H", "count": 1, "distances_Å": {"Ga–H": 1.593}, "bond_order": 0.91, "relaxed_force_constant_N_per_m": 178, "ligand's_intrinsic_charge_e": -0.12}, {"ligand": "I", "count": 1, "distances_Å": {"Ga–I": 2.518}, "bond_order": 1.23, "relaxed_force_constant_N_per_m": 141, "ligand's_intrinsic_charge_e": -0.15}], "angles_degrees": {"H–Ga–I": [117]}, "centre's_charge_e": {"intrinsic": 0.27, "Bader": 0.76}, "centre's_intrinsic_spin_population": 0.69, "dipole_moment_D": 1.7, "highest_filled_level_eV": -6.16, "orbital_gap_eV": 2.91, "zero_point_energy_kJ_per_mol": 14.7, "entropy_at_298_K_J_per_mol_K": 290, "strongest_harmonic_infrared_bands_[cm⁻¹,km/mol]": [[229, 25], [489, 27], [1745, 155]], "atoms_Å": "Ga 0.000 0.000 0.000; H -1.489 -0.408 0.390; I 1.250 -1.565 -1.526"}}, {"species": "I", "name": "iodine atom", "formula": "I", "smiles": "[I]", "spin": "doublet", "⟨S²⟩_in_ωB97M-V": 0.753}], "run_times": ["search over shapes, conformers and spins, with the learned potential OrbMol-v2, 2 runs (3 to 4 atoms): 11 to 16 s each on 4 vCPUs (AMD EPYC, Intel Xeon).", "PBE0-D3(BJ) relaxations and vibrations, in the DFT code, 3 runs (1 to 4 atoms): 6 to 250 s each on 4 vCPUs (AMD EPYC).", "single points in four functionals, with PBE0's charges and bond orders, in the DFT code, 3 runs (1 to 4 atoms): 7 to 87 s each on 4 vCPUs (AMD EPYC).", "PBE0 single points without and with spin–orbit coupling, in the DFT code, 3 runs (1 to 4 atoms): 4 to 28 s each on 4 vCPUs (AMD EPYC).", "CCSD(T) in a triple-zeta basis, and MP2 in a quadruple-zeta one, in the DFT code, 2 runs (3 to 4 atoms): 20 to 26 s each on 8 vCPUs (AMD EPYC).", "CCSD(T) in a triple-zeta basis, and MP2 in a quadruple-zeta one, in the DFT code (1 atoms): 5 s on 4 vCPUs (AMD EPYC).", "PBE0-D3(BJ) single points of the two unrelaxed fragments, in the DFT code (3 atoms): 6 s on 4 vCPUs (AMD EPYC)."]}